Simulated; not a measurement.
{"material": "amorphous Si₇₀Al₃₀ oxynitride with 32% N", "nominal_atomic_percent": {"Al": 11.56, "N": 19.67, "O": 41.79, "Si": 26.98}, "how_its_cells_were_made": "The learned potential PET-MAD-S 1.6 cooled 6 melts of about 100 atoms (starting temperature 3700 to 4100 K) at 82 to 91 K/ps, with its pressure corrected to DFT's, to 45% of their starting temperature, and then to 300 K in a few ps. VASP, in r²SCAN+rVV10 without spin, then relaxed each glass's atoms and volume at 0 K. Springs kept the hot anions from pairing. So fast a quench leaves more disorder than a real glass has, and the composition may really crystallise or unmix.", "cell": "Number 6 of 6. One cell's values scatter about the glass's.", "atoms_in_the_cell": {"Al": 11, "N": 19, "O": 42, "Si": 27}, "structure": {"method": "A learned potential's quench, last relaxed in r²SCAN+rVV10 by our DFT code.", "cubic_cell_side_angstrom": 10.608, "positions_angstrom": {"Al": [[7.34, 3.27, 1.97], [10.57, 6.87, 7.23], [8.55, 9.13, 2.54], [8.31, 3.05, 8.19], [2.58, 2.44, 10.16], [3.21, 4.92, 8.62], [1.63, 0.59, 5.03], [2.33, 7.92, 9.09], [5.77, 6.16, 1.14], [7.97, 4.87, 0.05], [1.39, 6.13, 5.0]], "N": [[9.93, 2.26, 7.81], [1.73, 1.28, 8.96], [7.68, 0.63, 0.11], [4.22, 6.98, 1.84], [10.6, 0.42, 0.65], [8.94, 2.88, 0.93], [6.44, 9.81, 6.61], [6.15, 4.32, 0.9], [6.97, 6.59, 10.22], [10.43, 9.04, 2.76], [2.66, 9.69, 5.03], [5.1, 8.61, 4.17], [1.08, 7.03, 1.07], [3.04, 6.41, 9.86], [1.3, 0.85, 3.2], [8.4, 5.52, 4.89], [8.08, 1.3, 5.59], [9.8, 5.22, 0.04], [9.04, 0.58, 2.6]], "O": [[8.97, 7.2, 2.66], [0.65, 6.99, 8.85], [8.54, 4.3, 7.02], [7.43, 9.91, 3.96], [5.18, 5.06, 8.94], [3.75, 3.67, 9.96], [8.2, 4.77, 2.36], [1.74, 3.88, 8.23], [8.91, 7.1, 7.2], [7.59, 8.88, 8.97], [2.41, 4.62, 4.32], [4.64, 3.39, 4.97], [7.31, 3.87, 9.33], [2.75, 1.77, 5.69], [2.84, 8.38, 7.51], [0.81, 7.79, 6.03], [5.55, 10.39, 9.06], [7.31, 7.68, 5.2], [6.52, 6.62, 2.81], [2.89, 7.03, 5.1], [2.74, 4.93, 1.6], [4.91, 0.63, 4.65], [2.57, 1.04, 0.68], [10.0, 3.05, 5.15], [5.4, 1.79, 6.75], [7.48, 8.77, 1.2], [0.22, 5.36, 6.17], [7.37, 1.43, 8.14], [3.11, 2.66, 2.62], [4.89, 5.78, 4.43], [5.5, 2.12, 9.89], [6.97, 2.1, 3.19], [3.56, 5.06, 6.82], [0.61, 3.79, 2.3], [0.83, 3.11, 10.38], [0.57, 6.36, 3.55], [0.1, 0.54, 5.79], [5.32, 7.81, 8.4], [3.74, 10.51, 2.59], [9.45, 7.86, 10.43], [1.86, 9.32, 10.02], [6.61, 6.06, 7.17]], "Si": [[7.87, 8.13, 10.39], [6.49, 9.04, 5.07], [9.48, 4.47, 5.72], [4.92, 7.06, 3.42], [6.78, 0.92, 6.66], [0.12, 7.43, 2.49], [2.78, 6.42, 0.93], [6.09, 6.39, 8.66], [0.79, 2.62, 8.56], [1.36, 0.2, 10.22], [2.39, 8.32, 5.97], [5.5, 3.74, 10.01], [6.56, 0.94, 9.62], [0.09, 0.04, 2.38], [6.18, 9.18, 8.22], [10.59, 6.7, 10.38], [7.9, 0.97, 3.85], [3.9, 4.8, 5.27], [2.17, 4.0, 2.75], [9.73, 1.73, 6.15], [10.38, 3.8, 0.86], [9.01, 1.16, 0.86], [7.82, 6.5, 6.21], [4.33, 1.91, 5.53], [2.69, 1.11, 2.33], [8.03, 6.03, 3.31], [4.03, 9.95, 4.1]]}}, "density": {"method": "The volume that VASP's r²SCAN+rVV10 gave after the learned potential's quench.", "known_error": "It was 4% from the measured density (root mean square) in 45 oxide glasses and dense films.", "g_per_cm3": 2.77}, "thermal_conductivity": {"method": "Calculated by the harmonic theory of Allen and Feldman, in r²SCAN+rVV10 without spin, by our plane-wave PAW DFT code. That relaxed the cell's atoms again at its volume, to 0.003 eV/Å, and found its force constants by perturbation theory, at 500 eV and Γ. They were interpolated to 4×4×4 wavevectors, with the long-ranged forces of the Born charges. A mode's diffusivity sums its couplings to the others by the heat flux, and we gave that sum's delta function a Gaussian's standard deviation of 1.7 meV, which is four spacings of the lower half of the modes. The modes have Bose–Einstein statistics, and the structure is frozen at every temperature. Anharmonicity, the long free paths of sound waves, any electrons' heat and a film's interfaces are left out.", "known_error": "It usually reads low, and it failed its check on films. For about 55 bulk oxide glasses at room temperature, it gave a median 0.8 of the measured value, and 0.65 to 1.1 for eight in ten. About a quarter of those were measured as diffusivities, which we multiplied by our own heat capacities. For 19 oxide and nitride films the median was 0.8 too, but that range was 0.5 to 1.6, and it predicted the changes between one laboratory's films no better than assuming none. In–Zn and In–Ga–Zn oxides read 0.45 to 0.75, and no oxide of Hf or Zr could be checked. Other temperatures are nearly unchecked, and the cold values can be much lower still, as Si₃N₄'s was at 100 K.", "at_300_k_w_per_m_k": 1.12, "along_x_y_and_z_at_300_k_w_per_m_k": [0.946, 1.31, 1.1], "by_temperature_w_per_m_k": {"100 K": 0.461, "150 K": 0.701, "200 K": 0.881, "250 K": 1.01, "300 K": 1.12, "400 K": 1.25, "500 K": 1.34, "600 K": 1.39}}, "dielectric_response": {"method": "Perturbation theory in r²SCAN+rVV10 by our DFT code, on a shifted 2×2×2 mesh, with the ions' part from the harmonic modes at Γ. One soft mode can dominate that part in a cell.", "known_error": "These weren't themselves checked against measurements. In 356 oxide cells both constants were a median 2% above those of a method in VASP, whose static constant erred by about 25% against measured oxides. That one was 1.6 to 1.8 times too high for five of nine films with much La or Zr, and only 0.4 to 0.6 of the four highest measured constants, those of Nb₂O₅, SrTa₂O₆, LaLuO₃ and a bismuth borate.", "electronic_dielectric_constant": 2.93, "static_dielectric_constant": 7.24, "mean_born_charges_e": {"Al": 2.75, "N": -2.15, "O": -1.83, "Si": 3.23}}, "run_times": ["r²SCAN+rVV10 relaxation, perturbation theory with a field and Allen–Feldman sums in our DFT code (99 atoms): 353 s on 16 vCPUs (AMD EPYC)."]}